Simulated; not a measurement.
{"formula": "MnGaRuO6", "space_group": "P4_2nm", "property": "band gap", "method": {"name": "HSE06, without phonons or spin–orbit coupling", "program": "dft", "known_error": "In our tests on 44 magnetic insulators of 3d metals, HSE06 missed the measured gap, mostly an edge of absorption, by 0.7 eV on average, and was usually too wide."}, "notes": ["The least direct gap is taken within one spin.", "An atomic sphere holds only a third to three quarters of a 4d or 5d ion's spin.", "The remaining notes are on the crystal's structure and ground state.", "r²SCAN+U can choose the wrong magnetic order, or give one to a crystal that really has none."], "caution": "Some of these results are doubtful; see the notes after them.", "values": {"band_gap_eV": 1.09, "gap_type": "between opposite spins", "valence_top_at": "M", "conduction_bottom_at": "Γ", "least_direct_gap_eV": 1.15, "least_direct_gap_at": "Γ", "sizes_of_the_largest_moments_within_atomic_spheres_μB": {"Mn": 2.59, "Ru": 1.61, "O": 0.15}}, "structure": {"cell": {"a": 4.499, "c": 8.863}, "sites": [["Mn", "2a", 0, 0, 0], ["Ga", "2a", 0, 0, 0.3307], ["Ru", "2a", 0, 0, 0.664], ["O", "4c", 0.1902, 0.1902, 0.8351], ["O", "4c", 0.1928, 0.1928, 0.1614], ["O", "4c", 0.2003, 0.2003, 0.5001]], "relaxed_in": "r²SCAN+U (U = 1.7 eV on Mn)", "starting_structure": "a calculated one from the Alexandria database"}, "ground_state": {"method": "r²SCAN+U", "program": "dft", "energy_above_hull_meV_per_atom": 9, "band_gap_eV": 0.0, "magnetic_order": "ferrimagnetic"}, "notes_on_the_results": {"notes": ["The valence top is in the spin of the negative moments, and the conduction bottom in the other.", "HSE06 can hold up moments and open a false gap in a compound of a 4d or 5d metal that is really a metal, as many ruthenates and molybdates are.", "The structure was relaxed as a metal's, since r²SCAN+U leaves it no gap.", "The remaining notes are on the crystal's structure and ground state.", "The crystal comes out as a metal with its U, which suits insulators: a U favours moments, and an order of charges or orbitals that would open a gap can be missed.", "The ground state leaves out spin–orbit coupling, which is strong on Ru, and can change or remove the moments, and with them the order and any gap."]}, "run_times": {"this_property": ["HSE06 single point with band energies, 2 runs (18 atoms, 72 k-points, bands at 3 k-points, spin-polarised): 60 to 68 s each on 16 vCPUs (AMD EPYC)."]}}